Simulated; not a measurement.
{"formula": "BN", "space_group": "F-43m", "property": "relaxed structure and ground state", "method": {"name": "r²SCAN+rVV10", "program": "dft", "in_general": "The crystal is relaxed with density functional theory in a plane-wave PAW code, using r²SCAN+rVV10, with spin. That is r²SCAN, a meta-GGA functional, with the nonlocal rVV10 term for dispersion forces. DFT starts from a learned potential's guess (PET-MAD or PET-OMat) where that lies near the starting structure, and from the starting structure too where the guess goes far. A few collinear magnetic orders are tried wherever a moment survives, and the relaxation keeps the starting symmetry unless such an order lowers it. All this is at 0 K, for perfectly ordered crystals, without zero-point energy, spin–orbit coupling or a Hubbard U."}, "structure": {"cell": {"a": 3.607}, "sites": [["B", "4a", 0, 0, 0], ["N", "4c", 0.25, 0.25, 0.25]], "relaxed_in": "r²SCAN+rVV10", "starting_structure": "a measured one from the Crystallography Open Database", "before_relaxation": {"space_group": "F-43m", "cell": {"a": 3.615}, "sites": [["B", "4a", 0, 0, 0], ["N", "4c", 0.25, 0.25, 0.25]]}}, "values": {"volume_Å3_per_atom": 5.87, "density_g_per_cm3": 3.51, "formation_energy_eV_per_atom": -1.387, "cohesive_energy_eV_per_atom": 6.94, "band_gap_eV": 4.96, "least_direct_gap_eV": 9.59, "magnetic_order": "none"}, "measured": ["Measured at an unlisted temperature: a = 3.615 Å (Wyckoff, Crystal Structures, volume 1, 1963; COD 9008834). That crystal was made under high pressure. The relaxed volume is 0.7% smaller."], "notes_on_the_results": {"notes": ["Relaxed BN: space group F-43m, 2 atoms in the primitive cell, 5.87 Å³ per atom, 3.51 g/cm³", "Neighbours: B has 4 N at 1.56 Å. N has 4 B at 1.56 Å.", "Formation energy: −1.387 eV per atom, from α-rhombohedral B (space group R-3m) and N₂ molecules.", "Magnetism: no moments survive from a start with parallel spins.", "Band gap (r²SCAN+rVV10): 4.96 eV, indirect, from Γ to X. The least direct gap is 9.59 eV, at Γ."]}, "run_times": {"this_calculation": ["r²SCAN+rVV10 single point, 2 runs (2 atoms): 3 s (15×15×15 k-mesh) and 9 s (9×9×9 k-mesh, spin-polarised) on 4 vCPUs (Intel Xeon).", "r²SCAN+rVV10 relaxation (2 atoms, 9×9×9 k-mesh, 4 steps): 2 s on 4 vCPUs (Intel Xeon).", "r²SCAN+rVV10 single point with band energies, 2 runs (2 atoms, 9×9×9 k-mesh): 1 s (bands at 5 k-points) and 3 s (bands at 146 k-points) on 4 vCPUs (Intel Xeon).", "Together these used 72 vCPU-seconds."]}}